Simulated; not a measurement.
{"formula": "ThCuSi", "space_group": "P-6m2", "property": "optical response and colour of a metal", "method": {"name": "r²SCAN", "program": "dft", "known_error": "In our tests on 21 metals, its reflectance near 633 nm missed the measured one by 4 percentage points in the median, but by 19 to 28 in copper, TiN and AuAl₂, and in an earlier test by 38 in VN."}, "notes": ["The spectrum is that of independent particles, without local fields or spin–orbit coupling. The free electrons' damping isn't calculated, but taken as 0.1 eV. The transitions between bands are smeared by 0.1 eV, and their lifetimes, which would smooth peaks and dips, are left out.", "A reflectance is a flat surface's at normal incidence, and the colour is that of its mirror reflection in daylight. They and ε are means over polarisations. The film is free-standing and has that mean ε, and the sunlight is AM1.5G. The sphere is far smaller than the wavelength, and a value for a range is a mean over photon energy.", "r²SCAN puts the filled d bands of Cu too high, so any transitions from them begin too low, in a true metal by some tenths of an eV. These are the figures of the magnetic order that is given, and can change much with that order. The plasma energy and colour can be far off if the moments are false.", "The lowest plasmon is taken as the first energy at which ε₁ rises through zero with an ε₂ under 2, or under 5 if that zero is sharp. The strongest peak of energy loss can lie far higher. Over 8 eV ε₁ often grazes zero, so the plasmon can be many eV wide, and another zero could have counted. Its energy hasn't been tested against measurement."], "caution": "The crystal's structure or ground state is in some doubt; see the notes after the results.", "structure": {"cell": {"a": 4.104, "c": 4.153}, "sites": [["Th", "1a", 0, 0, 0], ["Cu", "1d", "1/3", "2/3", 0.5], ["Si", "1f", "2/3", "1/3", 0.5]], "relaxed_in": "r²SCAN", "starting_structure": "a calculated one from the Alexandria database"}, "values": {"unscreened_plasma_energy_of_free_electrons_eV": 3.71, "least_unscreened_plasma_energy_over_polarisations_eV": 3.62, "polarisation_of_plasmon_and_onset": "none, as they are those of the mean ε", "lowest_plasmon_eV": 15.08, "interband_onset_eV": 0.52, "reflectance_percent": {"450 nm": 51, "550 nm": 49, "633 nm": 50, "650 nm": 50}, "permittivity_at_633_nm": {"ε1": 5.0, "ε2": 19}, "interband_ε2": {"0.5 eV": 0.77, "0.75 eV": 7.7, "1 eV": 22, "1.25 eV": 34, "1.5 eV": 25, "2 eV": 19, "3 eV": 13, "5 eV": 7.5}, "colour_CIELAB": {"L*": 76, "a*": 1, "b*": -1, "C*": 1}, "sunlight_absorbed_by_an_opaque_piece_percent": 48, "daylight_through_a_10_nm_film_percent": 24, "width_of_hyperbolic_range_eV": 0.0, "absorption_of_a_small_sphere_in_water_um2_per_um3": {"400 to 700 nm": 14, "700 to 1350 nm": 4.3}, "mean_interband_ε2_from_800_to_2500_nm": 19}, "ground_state": {"method": "r²SCAN", "program": "dft", "energy_above_hull_meV_per_atom": 0, "magnetic_order": "ferromagnetic"}, "notes_on_the_results": {"notes": ["The free electrons' plasma energy is 3.71 eV (3.7 across c and 3.6 along c). The mean ε₁ first rises through zero at 0.62 eV, but with an ε₂ of 8.8 that is too damped to count as a plasmon. The lowest zero that is sharp, or has little loss, is the plasmon at 15.08 eV.", "Up to 8 eV, the mean ε₂ of the transitions between bands has local peaks of 34 at 1.2 eV and 11 at 6.1 eV. It first reaches 1 at 0.52 eV. A clear window, in which it stays under 1 just above the plasmon, is looked for only where the plasmon lies under 5 eV.", "At 633 nm, by axis, ε is 7.8 + 20i across c and −0.68 + 17i along c. Depending on the polarisation, it reflects 49% across c and 52% along c, a contrast of 3 points.", "Between 0.5 and 5 eV, a small sphere of it in water absorbs with its most prominent peak at 0.60 eV, where its cross-section for each volume is 7.5 μm² per μm³ and ε is −3.0 + 6.8i for the polarisation that absorbs most. By 5 eV that cross-section has risen further, to 45. The sphere's plasmon needs ε₁ near −3.5 and a small ε₂.", "From 2.62 eV to 3.60 eV, ε₁ is negative for one polarisation and positive for another, and that is the widest of several such stretches. But to count as hyperbolic it has to be larger in size than ε₂ in both, and no such range is 0.05 eV wide. Within that stretch it comes nearest at 2.92 eV, where ε is −3.3 + 16i across c and 2.4 + 12i along c.", "The remaining notes are on the crystal's structure and ground state.", "DFT often gives a metal weak moments that the real one lacks, so this one's may not be real."]}, "run_times": {"this_property": ["r²SCAN single point with independent-particle optics (3 atoms, 16×16×16 k-mesh, 49 bands, k·p interpolation between the k-points, spin-polarised): 2.8 min on 4 vCPUs (Intel Xeon)."]}}